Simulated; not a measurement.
{"formula": "Am2(C2O4)3·6H2O", "space_group": "P-1", "property": "electric field gradients and quadrupole couplings", "method": {"name": "r²SCAN+rVV10", "program": "dft", "known_error": "In our tests on 74 crystals, none a known magnet or with a U, 83 quadrupole couplings lay typically 10% from the measured ones, but small ones can be far off, and in four salts with nearly degenerate d orbitals Fe's Mössbauer splittings were mostly 1.6 to 3 times too large."}, "notes": ["The gradients are for atoms at rest. Vzz is the tensor's principal value of largest size. A coupling is the size of eQVzz/h, for the isotope's tabulated quadrupole moment Q (Stone, IAEA, INDC(NDS)-0833, 2021). A site's number counts its element's sites in the structure's order.", "Spin–orbit coupling is left out, which can move the gradients at and beside Am. In our tests it moved some heavy elements' by next to nothing, and Bi's in Bi₂Se₃ by over half.", "The gradients are those of the magnetic state, whose order, uneven filling of the orbitals or slight distortion can give a site a gradient or an asymmetry that the structure's symmetry forbids. Where it makes a site's atoms differ, the largest is given. An NQR line leaves out the hyperfine field of that order, which would split it.", "Our tests had no ²H. Where water or a CH₃, NH₃ or NH₄ group turns, a measured coupling is an average, and can be far smaller.", "The remaining notes are on the crystal's structure and ground state.", "Nearly all the compounds of Am from which the hull is built are copies of like elements' compounds, so a missing competing phase is likelier than usual.", "A partly filled 5f shell has several states in r²SCAN, and a calculation can end in one that is up to 0.1 eV per atom above the lowest, with another gap and another ranking of the magnetic orders. In our tests against measurement, r²SCAN bound trivalent americium too weakly, by about 0.8 eV for each Am atom, and tetravalent by 0.4. So it can make americium divalent where it really isn't.", "The ground state's moments on americium are the spins alone, without the orbital moments that spin–orbit coupling brings. In trivalent americium, the usual kind, the orbital moment cancels the spin, so americium may really have no moment.", "r²SCAN puts the filled 5f levels of americium too high and the empty ones too low, so the real gap may be much wider than r²SCAN's, as it was by 1.5 to 2 eV in our tests of three dioxides.", "The ground state's two gaps alone don't show whether spin–orbit coupling has inverted the bands.", "With spin–orbit coupling a gap in r²SCAN+rVV10 is usually too narrow, unless the bands are inverted, so it needn't be nearer the real one than the gap without.", "r²SCAN+rVV10 can choose the wrong magnetic order, or give one to a crystal that really has none."], "caution": "Some of these results are doubtful; see the notes after them.", "structure": {"cell": {"a": 5.986, "b": 7.47, "c": 8.79, "alpha": 98.06, "beta": 99.72, "gamma": 96.14}, "sites": [["Am", "2i", 0.0053, 0.3141, 0.2933], ["H", "2i", 0.038, 0.3639, 0.8808], ["H", "2i", 0.2135, 0.6851, 0.2131], ["H", "2i", 0.3562, 0.7389, 0.0078], ["H", "2i", 0.3837, 0.9614, 0.2871], ["H", "2i", 0.4189, 0.0913, 0.7999], ["H", "2i", 0.4568, 0.64, 0.8685], ["C", "2i", 0.0847, 0.0641, 0.9689], ["C", "2i", 0.1216, 0.9827, 0.4883], ["C", "2i", 0.4464, 0.5265, 0.572], ["O", "2i", 0.0681, 0.6086, 0.207], ["O", "2i", 0.1349, 0.2249, 0.0403], ["O", "2i", 0.1572, -0.0016, 0.8503], ["O", "2i", 0.2026, 0.856, 0.5484], ["O", "2i", 0.2194, 0.085, 0.4103], ["O", "2i", 0.2312, 0.4932, 0.554], ["O", "2i", 0.3179, 0.6496, 0.9121], ["O", "2i", 0.4205, 0.8731, 0.2045], ["O", "2i", 0.4205, 0.4023, 0.3046]], "relaxed_in": "r²SCAN+rVV10", "starting_structure": "a guess, made by putting other elements into another crystal's structure, with its cell estimated from like compounds, by learned potentials and a fit to DFT's volumes"}, "values": {"sites": {"Am": {"Vzz_1e21_V_per_m2": null}, "H1": {"Vzz_1e21_V_per_m2": 3.77, "asymmetry": 0.12, "isotope": "2H", "quadrupole_coupling_size_MHz": 0.261, "highest_NQR_line_MHz": 0.203}, "H2": {"Vzz_1e21_V_per_m2": 3.48, "asymmetry": 0.13, "isotope": "2H", "quadrupole_coupling_size_MHz": 0.241, "highest_NQR_line_MHz": 0.188}, "H3": {"Vzz_1e21_V_per_m2": 3.68, "asymmetry": 0.12, "isotope": "2H", "quadrupole_coupling_size_MHz": 0.254, "highest_NQR_line_MHz": 0.199}, "H4": {"Vzz_1e21_V_per_m2": 3.45, "asymmetry": 0.13, "isotope": "2H", "quadrupole_coupling_size_MHz": 0.238, "highest_NQR_line_MHz": 0.186}, "H5": {"Vzz_1e21_V_per_m2": 3.51, "asymmetry": 0.14, "isotope": "2H", "quadrupole_coupling_size_MHz": 0.243, "highest_NQR_line_MHz": 0.19}, "H6": {"Vzz_1e21_V_per_m2": 3.56, "asymmetry": 0.11, "isotope": "2H", "quadrupole_coupling_size_MHz": 0.246, "highest_NQR_line_MHz": 0.192}, "C1": {"Vzz_1e21_V_per_m2": 3.77, "asymmetry": 0.29}, "C2": {"Vzz_1e21_V_per_m2": 3.71, "asymmetry": 0.27}, "C3": {"Vzz_1e21_V_per_m2": 3.71, "asymmetry": 0.34}, "O1": {"Vzz_1e21_V_per_m2": -13.9, "asymmetry": 0.78, "Vzz_axis": "at 88° to the line to its nearest atom, an H", "isotope": "17O", "quadrupole_coupling_size_MHz": 8.6, "highest_NQR_line_MHz": 2.36}, "O2": {"Vzz_1e21_V_per_m2": -12.1, "asymmetry": 0.5, "Vzz_axis": "at 87° to its shortest bond (to C)", "isotope": "17O", "quadrupole_coupling_size_MHz": 7.5, "highest_NQR_line_MHz": 2.15}, "O3": {"Vzz_1e21_V_per_m2": -11.5, "asymmetry": 0.59, "Vzz_axis": "at 88° to its shortest bond (to C)", "isotope": "17O", "quadrupole_coupling_size_MHz": 7.1, "highest_NQR_line_MHz": 2.01}, "O4": {"Vzz_1e21_V_per_m2": -11.9, "asymmetry": 0.51, "Vzz_axis": "at 85° to its shortest bond (to C)", "isotope": "17O", "quadrupole_coupling_size_MHz": 7.35, "highest_NQR_line_MHz": 2.11}, "O5": {"Vzz_1e21_V_per_m2": -11.8, "asymmetry": 0.6, "Vzz_axis": "at 87° to its shortest bond (to C)", "isotope": "17O", "quadrupole_coupling_size_MHz": 7.32, "highest_NQR_line_MHz": 2.07}, "O6": {"Vzz_1e21_V_per_m2": -10.9, "asymmetry": 0.82, "Vzz_axis": "at 90° to its shortest bond (to C)", "isotope": "17O", "quadrupole_coupling_size_MHz": 6.72, "highest_NQR_line_MHz": 1.83}, "O7": {"Vzz_1e21_V_per_m2": -13.4, "asymmetry": 0.79, "Vzz_axis": "at 86° to the line to its nearest atom, an H", "isotope": "17O", "quadrupole_coupling_size_MHz": 8.27, "highest_NQR_line_MHz": 2.26}, "O8": {"Vzz_1e21_V_per_m2": -13.6, "asymmetry": 0.75, "Vzz_axis": "at 90° to the line to its nearest atom, an H", "isotope": "17O", "quadrupole_coupling_size_MHz": 8.42, "highest_NQR_line_MHz": 2.32}, "O9": {"Vzz_1e21_V_per_m2": -12.1, "asymmetry": 0.46, "Vzz_axis": "at 87° to its shortest bond (to C)", "isotope": "17O", "quadrupole_coupling_size_MHz": 7.46, "highest_NQR_line_MHz": 2.16}}}, "ground_state": {"method": "r²SCAN+rVV10", "program": "dft", "energy_above_hull_meV_per_atom": 29, "magnetic_order": "ferromagnetic", "kind_of_order_is_decided_in_this_method": false}, "notes_on_the_results": {"notes": ["In 10²¹ V/m², Vzz comes out as −14.2 (asymmetry 0.51) at Am. That isn't given as a value, since the f shell may be partly filled, and this calculation can't be relied on for which of its orbitals are filled.", "By Löwdin's projections, O1's p orbital along the axis of Vzz holds 1.91 electrons, and the two across it 1.56 each on average; O7's p orbital along the axis of Vzz holds 1.91 electrons, and the two across it 1.56 each on average; O8's p orbital along the axis of Vzz holds 1.95 electrons, and the two across it 1.57 each on average. These counts move charge from anions to cations, so they compare only between sites with like neighbours, and to about 0.03 electron. In our tests such counts followed large changes of a gradient, but not always those of about 10%.", "Where the asymmetry is near 1, Vzz's sign and axis say little.", "The remaining notes are on the crystal's structure and ground state.", "The magnetic order is undecided, since the lowest states are too close to rank with confidence.", "The gap depends on the order: in r²SCAN+rVV10 and on the same k-points, another state, with opposed spins and no net moment, has a gap that is 0.11 eV wider."]}, "run_times": {"this_property": ["r²SCAN+rVV10 single point with electric field gradients (38 atoms, 112 k-points, spin-polarised): 71 s on 16 vCPUs (AMD EPYC).", "r²SCAN+rVV10 single point (38 atoms, 112 k-points, spin-polarised): 2.7 min on 16 vCPUs (Intel Xeon).", "Together these used 62 vCPU-minutes."]}}